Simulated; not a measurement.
{"formula": "Sr2ZnO2IBr", "space_group": "I4mm", "property": "spin–orbit splittings at the band edges", "method": {"name": "r²SCAN with spin–orbit coupling", "program": "dft", "known_error": "In our tests on 11 semiconductors with no atom heavier than tellurium, r²SCAN's split-off energies were typically 5% under the measured ones (in Carrier and Wei, arXiv:cond-mat/0403409), while its gaps are usually too narrow, and its spin splittings have had only one test against measurement (Sakano et al., arXiv:1205.3005)."}, "notes": ["The bands, and so the gap, were made self-consistent with spin–orbit coupling, with no atom moved.", "Coordinates of k are in the reciprocal axes of the conventional cell.", "The remaining notes are on the crystal's structure and ground state.", "The gap of an oxide of Zn, Cd, In or tetravalent Sn in r²SCAN+rVV10 is often half the real one."], "structure": {"cell": {"a": 4.095, "c": 17.899}, "sites": [["Sr", "2a", 0, 0, 0], ["Sr", "2a", 0, 0, 0.18], ["Zn", "2a", 0, 0, 0.5901], ["O", "4b", 0, 0.5, 0.0883], ["I", "2a", 0, 0, 0.4044], ["Br", "2a", 0, 0, 0.7509]], "relaxed_in": "r²SCAN+rVV10", "starting_structure": "a calculated one from the Open Quantum Materials Database"}, "values": {"r²SCAN_gap_without_the_coupling_eV": 2.15, "r²SCAN_gap_with_the_coupling_eV": 2.15, "valence_top_at": "zone-boundary point k = (0.5, 0.5, 0.5)", "conduction_bottom_at": "Γ", "valence_spin_splitting_meV": 0, "conduction_spin_splitting_meV": 0, "conduction_spin_splitting_coefficient_α_eV_Å": "under 0.05"}, "ground_state": {"method": "r²SCAN+rVV10", "program": "dft", "energy_above_hull_meV_per_atom": 14, "magnetic_order": "none"}, "notes_on_the_results": {"notes": ["Without the coupling, neither edge is a threefold level that lies clear of the other bands, so no split-off energy is given.", "Spins at the valence edge: the band's two branches lie within 1 meV of each other. The edge is a valley away from the k-points at which time reversal makes them meet, so it has no linear coefficient.", "Spins at the conduction edge: the band's two branches lie within 1 meV of each other. Near Γ they have no splitting that is linear in k, or one with a coefficient under 0.05 eV Å. The fit gives about 0.025, which is too small to be resolved here."]}, "run_times": {"this_property": ["r²SCAN single point, 2 runs (7 atoms): 10 s (64 k-points) and 16 s (243 k-points) on 4 vCPUs (Intel Xeon).", "r²SCAN single point with band energies, 2 runs (7 atoms, 64 k-points): 12 s (bands at 6 k-points) and 17 s (bands at 55 k-points) on 4 vCPUs (Intel Xeon).", "r²SCAN+SOC single point with band energies (7 atoms, 64 k-points, with a search for the band edges over many further k-points): 17 s on 16 vCPUs (Intel Xeon).", "Together these used 8.2 vCPU-minutes."]}}